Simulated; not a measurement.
{"formula": "Ca[B(OH)4]2·2H2O", "space_group": "P2/c", "property": "infrared spectrum", "method": {"name": "r²SCAN+rVV10, from the harmonic vibrations at Γ and the Born charges, with the response to a field in r²SCAN", "program": "dft", "known_error": "In our tests of r²SCAN on 200 measured infrared and Raman lines of 41 crystals, half of the frequencies were within 1.6% and nine in ten within 7%, soft ones worst, but no intensity was compared with a measurement."}, "notes": ["By symmetry, the optical modes are 37Ag + 38Bg, seen in Raman spectra alone; and 36Au + 36Bu, seen in infrared spectra alone.", "Only a few kinds of bond are examined in naming a mode's motion, so it may also stretch others.", "The lines are at their harmonic, transverse frequencies. Stability away from Γ wasn't calculated. Intensities are areas, averaged over directions and for a mole of the formula as it's written. A relative one has the largest as 100, and is null where symmetry forbids the line. Brackets give the direction of the field that is absorbed. Only the main shares of the kinetic energy are given.", "Harmonic stretches of bonds to H lie several per cent above the real ones.", "The remaining notes are on the crystal's structure and ground state.", "The gap in r²SCAN+rVV10 is typically 20 to 30% too narrow, by our tests."], "structure": {"cell": {"a": 7.819, "b": 6.522, "c": 7.876, "beta": 104.43}, "sites": [["Ca", "2e", 0, 0.033, 0.25], ["H", "4g", 0.085, 0.3406, 0.0135], ["H", "4g", 0.2161, 0.4803, 0.2495], ["H", "4g", 0.3391, 0.1623, 0.8077], ["H", "4g", 0.3554, 0.2313, 0.4148], ["H", "4g", 0.3672, 0.3278, 0.0788], ["H", "4g", 0.3764, 0.0897, 0.1001], ["B", "4g", 0.1846, 0.2733, 0.5705], ["O", "4g", 0.0078, 0.225, 0.9646], ["O", "4g", 0.2286, 0.4817, 0.6336], ["O", "4g", 0.2279, 0.2532, 0.4007], ["O", "4g", 0.2718, 0.1129, 0.6931], ["O", "4g", 0.421, 0.2046, 0.0422]], "relaxed_in": "r²SCAN+rVV10", "starting_structure": "a measured one from the Crystallography Open Database"}, "values": {"infrared_active_lines": 72, "strongest_line_cm-1": 3267, "its_intensity_km_per_mol": 5389, "total_intensity_km_per_mol": 24354, "highest_polar_longitudinal_frequency_cm-1": 3601, "lines": [{"frequency_cm-1": 92, "symmetry": "Au (∥ b)", "relative_intensity": 0, "raman_active": false, "kinetic_energy": "O 79%", "motion": "shifts H₄BO₄ groups"}, {"frequency_cm-1": 106, "symmetry": "Bg", "relative_intensity": null, "raman_active": true, "kinetic_energy": "O 87%"}, {"frequency_cm-1": 108, "symmetry": "Ag", "relative_intensity": null, "raman_active": true, "kinetic_energy": "O 72%", "motion": "shifts H₄BO₄ groups"}, {"frequency_cm-1": 119, "symmetry": "Bu (⊥ b)", "relative_intensity": 0, "raman_active": false, "kinetic_energy": "O 84%"}, {"frequency_cm-1": 120, "symmetry": "Bg", "relative_intensity": null, "raman_active": true, "kinetic_energy": "O 73%, Ca 20%", "motion": "turns H₄BO₄ groups"}, {"frequency_cm-1": 125, "symmetry": "Bg", "relative_intensity": null, "raman_active": true, "kinetic_energy": "O 75%"}, {"frequency_cm-1": 128, "symmetry": "Au (∥ b)", "relative_intensity": 0, "raman_active": false, "kinetic_energy": "O 89%"}, {"frequency_cm-1": 138, "symmetry": "Bu (⊥ b)", "relative_intensity": 0, "raman_active": false, "kinetic_energy": "O 92%", "motion": "turns H₄BO₄ groups"}, {"frequency_cm-1": 149, "symmetry": "Ag", "relative_intensity": null, "raman_active": true, "kinetic_energy": "O 87%", "motion": "shifts H₂O groups"}, {"frequency_cm-1": 150, "symmetry": "Bg", "relative_intensity": null, "raman_active": true, "kinetic_energy": "O 89%"}, {"frequency_cm-1": 159, "symmetry": "Ag", "relative_intensity": null, "raman_active": true, "kinetic_energy": "O 88%"}, {"frequency_cm-1": 160, "symmetry": "Au (∥ b)", "relative_intensity": 0, "raman_active": false, "kinetic_energy": "O 88%", "motion": "turns H₄BO₄ groups"}, {"frequency_cm-1": 166, "symmetry": "Bg", "relative_intensity": null, "raman_active": true, "kinetic_energy": "O 72%", "motion": "shifts H₄BO₄ groups"}, {"frequency_cm-1": 169, "symmetry": "Ag", "relative_intensity": null, "raman_active": true, "kinetic_energy": "O 86%"}, {"frequency_cm-1": 171, "symmetry": "Bu (⊥ b)", "relative_intensity": 2, "raman_active": false, "kinetic_energy": "O 68%, Ca 25%"}, {"frequency_cm-1": 174, "symmetry": "Bg", "relative_intensity": null, "raman_active": true, "kinetic_energy": "O 88%"}, {"frequency_cm-1": 184, "symmetry": "Bu (⊥ b)", "relative_intensity": 1, "raman_active": false, "kinetic_energy": "O 79%"}, {"frequency_cm-1": 188, "symmetry": "Au (∥ b)", "relative_intensity": 0, "raman_active": false, "kinetic_energy": "O 82%"}, {"frequency_cm-1": 199, "symmetry": "Ag", "relative_intensity": null, "raman_active": true, "kinetic_energy": "O 85%"}, {"frequency_cm-1": 203, "symmetry": "Ag", "relative_intensity": null, "raman_active": true, "kinetic_energy": "O 52%, Ca 44%"}, {"frequency_cm-1": 215, "symmetry": "Bu (⊥ b)", "relative_intensity": 2, "raman_active": false, "kinetic_energy": "Ca 55%, O 41%"}, {"frequency_cm-1": 215, "symmetry": "Au (∥ b)", "relative_intensity": 0, "raman_active": false, "kinetic_energy": "O 87%"}, {"frequency_cm-1": 224, "symmetry": "Au (∥ b)", "relative_intensity": 0, "raman_active": false, "kinetic_energy": "O 83%"}, {"frequency_cm-1": 227, "symmetry": "Bg", "relative_intensity": null, "raman_active": true, "kinetic_energy": "O 60%, Ca 32%"}, {"frequency_cm-1": 228, "symmetry": "Ag", "relative_intensity": null, "raman_active": true, "kinetic_energy": "O 76%", "motion": "shifts H₄BO₄ groups"}, {"frequency_cm-1": 232, "symmetry": "Bg", "relative_intensity": null, "raman_active": true, "kinetic_energy": "O 70%, Ca 20%"}, {"frequency_cm-1": 238, "symmetry": "Bu (⊥ b)", "relative_intensity": 3, "raman_active": false, "kinetic_energy": "O 78%, Ca 16%"}, {"frequency_cm-1": 242, "symmetry": "Bg", "relative_intensity": null, "raman_active": true, "kinetic_energy": "Ca 53%, O 44%"}, {"frequency_cm-1": 243, "symmetry": "Au (∥ b)", "relative_intensity": 1, "raman_active": false, "kinetic_energy": "O 84%"}, {"frequency_cm-1": 246, "symmetry": "Ag", "relative_intensity": null, "raman_active": true, "kinetic_energy": "O 90%"}, {"frequency_cm-1": 249, "symmetry": "Bu (⊥ b)", "relative_intensity": 0, "raman_active": false, "kinetic_energy": "O 92%", "motion": "turns H₄BO₄ groups"}, {"frequency_cm-1": 269, "symmetry": "Ag", "relative_intensity": null, "raman_active": true, "kinetic_energy": "O 75%, Ca 17%"}, {"frequency_cm-1": 269, "symmetry": "Bu (⊥ b)", "relative_intensity": 0, "raman_active": false, "kinetic_energy": "O 70%, Ca 21%"}, {"frequency_cm-1": 282, "symmetry": "Au (∥ b)", "relative_intensity": 0, "raman_active": false, "kinetic_energy": "O 80%"}, {"frequency_cm-1": 283, "symmetry": "Bg", "relative_intensity": null, "raman_active": true, "kinetic_energy": "O 78%"}, {"frequency_cm-1": 308, "symmetry": "Bu (⊥ b)", "relative_intensity": 1, "raman_active": false, "kinetic_energy": "O 62%, Ca 27%"}, {"frequency_cm-1": 314, "symmetry": "Ag", "relative_intensity": null, "raman_active": true, "kinetic_energy": "O 87%"}, {"frequency_cm-1": 319, "symmetry": "Au (∥ b)", "relative_intensity": 4, "raman_active": false, "kinetic_energy": "O 62%, Ca 32%"}, {"frequency_cm-1": 322, "symmetry": "Bg", "relative_intensity": null, "raman_active": true, "kinetic_energy": "O 73%, Ca 20%"}, {"frequency_cm-1": 394, "symmetry": "Au (∥ b)", "relative_intensity": 0, "raman_active": false, "kinetic_energy": "O 85%", "motion": "bends H₄BO₄ groups"}, {"frequency_cm-1": 395, "symmetry": "Bu (⊥ b)", "relative_intensity": 0, "raman_active": false, "kinetic_energy": "O 91%", "motion": "bends H₄BO₄ groups"}, {"frequency_cm-1": 408, "symmetry": "Bg", "relative_intensity": null, "raman_active": true, "kinetic_energy": "O 84%", "motion": "bends H₄BO₄ groups"}, {"frequency_cm-1": 415, "symmetry": "Ag", "relative_intensity": null, "raman_active": true, "kinetic_energy": "O 93%", "motion": "bends H₄BO₄ groups"}, {"frequency_cm-1": 427, "symmetry": "Ag", "relative_intensity": null, "raman_active": true, "kinetic_energy": "O 88%", "motion": "bends H₄BO₄ groups"}, {"frequency_cm-1": 436, "symmetry": "Bg", "relative_intensity": null, "raman_active": true, "kinetic_energy": "O 90%", "motion": "bends H₄BO₄ groups"}, {"frequency_cm-1": 440, "symmetry": "Bu (⊥ b)", "relative_intensity": 0, "raman_active": false, "kinetic_energy": "O 88%", "motion": "bends H₄BO₄ groups"}, {"frequency_cm-1": 465, "symmetry": "Au (∥ b)", "relative_intensity": 0, "raman_active": false, "kinetic_energy": "O 89%", "motion": "bends H₄BO₄ groups"}, {"frequency_cm-1": 521, "symmetry": "Ag", "relative_intensity": null, "raman_active": true, "kinetic_energy": "O 78%, H 15%", "motion": "bends H₄BO₄ groups"}, {"frequency_cm-1": 523, "symmetry": "Bu (⊥ b)", "relative_intensity": 1, "raman_active": false, "kinetic_energy": "O 77%, H 16%", "motion": "bends H₄BO₄ groups"}, {"frequency_cm-1": 526, "symmetry": "Bg", "relative_intensity": null, "raman_active": true, "kinetic_energy": "O 78%, H 17%", "motion": "bends H₄BO₄ groups"}, {"frequency_cm-1": 527, "symmetry": "Au (∥ b)", "relative_intensity": 0, "raman_active": false, "kinetic_energy": "O 83%", "motion": "bends H₄BO₄ groups"}, {"frequency_cm-1": 544, "symmetry": "Au (∥ b)", "relative_intensity": 0, "raman_active": false, "kinetic_energy": "O 77%, H 16%", "motion": "bends H₄BO₄ groups"}, {"frequency_cm-1": 547, "symmetry": "Bg", "relative_intensity": null, "raman_active": true, "kinetic_energy": "O 78%", "motion": "bends H₄BO₄ groups"}, {"frequency_cm-1": 551, "symmetry": "Bu (⊥ b)", "relative_intensity": 1, "raman_active": false, "kinetic_energy": "O 75%, H 18%", "motion": "bends H₄BO₄ groups"}, {"frequency_cm-1": 559, "symmetry": "Ag", "relative_intensity": null, "raman_active": true, "kinetic_energy": "O 79%", "motion": "bends H₄BO₄ groups"}, {"frequency_cm-1": 561, "symmetry": "Bg", "relative_intensity": null, "raman_active": true, "kinetic_energy": "O 80%", "motion": "bends H₄BO₄ groups"}, {"frequency_cm-1": 566, "symmetry": "Ag", "relative_intensity": null, "raman_active": true, "kinetic_energy": "O 85%", "motion": "bends H₄BO₄ groups"}, {"frequency_cm-1": 570, "symmetry": "Au (∥ b)", "relative_intensity": 0, "raman_active": false, "kinetic_energy": "O 80%", "motion": "bends H₄BO₄ groups"}, {"frequency_cm-1": 580, "symmetry": "Bu (⊥ b)", "relative_intensity": 0, "raman_active": false, "kinetic_energy": "O 79%", "motion": "bends H₄BO₄ groups"}, {"frequency_cm-1": 625, "symmetry": "Au (∥ b)", "relative_intensity": 1, "raman_active": false, "kinetic_energy": "H 93%"}, {"frequency_cm-1": 645, "symmetry": "Bg", "relative_intensity": null, "raman_active": true, "kinetic_energy": "H 89%"}, {"frequency_cm-1": 646, "symmetry": "Bu (⊥ b)", "relative_intensity": 1, "raman_active": false, "kinetic_energy": "H 90%", "motion": "turns H₂O groups"}, {"frequency_cm-1": 647, "symmetry": "Ag", "relative_intensity": null, "raman_active": true, "kinetic_energy": "H 92%", "motion": "turns H₂O groups"}, {"frequency_cm-1": 652, "symmetry": "Bu (⊥ b)", "relative_intensity": 8, "raman_active": false, "kinetic_energy": "H 92%", "motion": "bends H₄BO₄ groups"}, {"frequency_cm-1": 659, "symmetry": "Bg", "relative_intensity": null, "raman_active": true, "kinetic_energy": "H 91%"}, {"frequency_cm-1": 663, "symmetry": "Bu (⊥ b)", "relative_intensity": 3, "raman_active": false, "kinetic_energy": "H 88%", "motion": "bends H₄BO₄ groups"}, {"frequency_cm-1": 678, "symmetry": "Au (∥ b)", "relative_intensity": 0, "raman_active": false, "kinetic_energy": "H 92%"}, {"frequency_cm-1": 690, "symmetry": "Ag", "relative_intensity": null, "raman_active": true, "kinetic_energy": "H 95%", "motion": "bends H₄BO₄ groups"}, {"frequency_cm-1": 693, "symmetry": "Bg", "relative_intensity": null, "raman_active": true, "kinetic_energy": "H 96%", "motion": "bends H₄BO₄ groups"}, {"frequency_cm-1": 723, "symmetry": "Ag", "relative_intensity": null, "raman_active": true, "kinetic_energy": "H 89%", "motion": "bends H₄BO₄ groups"}, {"frequency_cm-1": 726, "symmetry": "Bu (⊥ b)", "relative_intensity": 3, "raman_active": false, "kinetic_energy": "H 82%, O 17%", "motion": "turns H₂O groups"}, {"frequency_cm-1": 741, "symmetry": "Au (∥ b)", "relative_intensity": 1, "raman_active": false, "kinetic_energy": "H 77%, O 23%"}, {"frequency_cm-1": 758, "symmetry": "Bg", "relative_intensity": null, "raman_active": true, "kinetic_energy": "O 84%, H 16%", "motion": "stretches B–O symmetrically"}, {"frequency_cm-1": 758, "symmetry": "Au (∥ b)", "relative_intensity": 0, "raman_active": false, "kinetic_energy": "O 70%, H 28%", "motion": "stretches B–O"}, {"frequency_cm-1": 766, "symmetry": "Bg", "relative_intensity": null, "raman_active": true, "kinetic_energy": "H 87%", "motion": "turns H₂O groups"}, {"frequency_cm-1": 772, "symmetry": "Ag", "relative_intensity": null, "raman_active": true, "kinetic_energy": "O 79%, H 20%", "motion": "stretches B–O symmetrically"}, {"frequency_cm-1": 774, "symmetry": "Bu (⊥ b)", "relative_intensity": 4, "raman_active": false, "kinetic_energy": "O 79%, H 18%", "motion": "stretches B–O symmetrically"}, {"frequency_cm-1": 784, "symmetry": "Ag", "relative_intensity": null, "raman_active": true, "kinetic_energy": "H 80%, O 19%", "motion": "turns H₂O groups"}, {"frequency_cm-1": 797, "symmetry": "Bg", "relative_intensity": null, "raman_active": true, "kinetic_energy": "H 78%", "motion": "turns H₂O groups"}, {"frequency_cm-1": 798, "symmetry": "Au (∥ b)", "relative_intensity": 0, "raman_active": false, "kinetic_energy": "H 86%", "motion": "bends H₄BO₄ groups"}, {"frequency_cm-1": 821, "symmetry": "Bu (⊥ b)", "relative_intensity": 15, "raman_active": false, "kinetic_energy": "H 84%", "motion": "turns H₂O groups"}, {"frequency_cm-1": 846, "symmetry": "Ag", "relative_intensity": null, "raman_active": true, "kinetic_energy": "H 77%", "motion": "bends H₄BO₄ groups"}, {"frequency_cm-1": 858, "symmetry": "Au (∥ b)", "relative_intensity": 1, "raman_active": false, "kinetic_energy": "H 73%, O 20%", "motion": "turns H₂O groups"}, {"frequency_cm-1": 864, "symmetry": "Bu (⊥ b)", "relative_intensity": 5, "raman_active": false, "kinetic_energy": "H 69%, B 17%", "motion": "bends H₄BO₄ groups"}, {"frequency_cm-1": 866, "symmetry": "Bg", "relative_intensity": null, "raman_active": true, "kinetic_energy": "H 85%", "motion": "bends H₄BO₄ groups"}, {"frequency_cm-1": 883, "symmetry": "Ag", "relative_intensity": null, "raman_active": true, "kinetic_energy": "H 50%, B 34%, O 16%"}, {"frequency_cm-1": 912, "symmetry": "Au (∥ b)", "relative_intensity": 4, "raman_active": false, "kinetic_energy": "H 64%, B 23%"}, {"frequency_cm-1": 923, "symmetry": "Bg", "relative_intensity": null, "raman_active": true, "kinetic_energy": "H 40%, B 39%, O 20%", "motion": "stretches B–O antisymmetrically"}, {"frequency_cm-1": 932, "symmetry": "Au (∥ b)", "relative_intensity": 0, "raman_active": false, "kinetic_energy": "H 72%, B 16%", "motion": "bends H₄BO₄ groups"}, {"frequency_cm-1": 932, "symmetry": "Bu (⊥ b)", "relative_intensity": 10, "raman_active": false, "kinetic_energy": "H 50%, B 35%, O 15%"}, {"frequency_cm-1": 933, "symmetry": "Ag", "relative_intensity": null, "raman_active": true, "kinetic_energy": "H 56%, B 32%"}, {"frequency_cm-1": 959, "symmetry": "Bu (⊥ b)", "relative_intensity": 17, "raman_active": false, "kinetic_energy": "H 52%, B 33%"}, {"frequency_cm-1": 974, "symmetry": "Bg", "relative_intensity": null, "raman_active": true, "kinetic_energy": "H 67%, B 25%", "motion": "bends H₄BO₄ groups"}, {"frequency_cm-1": 976, "symmetry": "Ag", "relative_intensity": null, "raman_active": true, "kinetic_energy": "H 78%", "motion": "bends H₄BO₄ groups"}, {"frequency_cm-1": 979, "symmetry": "Au (∥ b)", "relative_intensity": 2, "raman_active": false, "kinetic_energy": "H 45%, B 45%"}, {"frequency_cm-1": 986, "symmetry": "Bg", "relative_intensity": null, "raman_active": true, "kinetic_energy": "B 50%, H 34%, O 16%", "motion": "stretches B–O antisymmetrically"}, {"frequency_cm-1": 990, "symmetry": "Bu (⊥ b)", "relative_intensity": 4, "raman_active": false, "kinetic_energy": "H 43%, B 40%, O 17%", "motion": "stretches B–O antisymmetrically"}, {"frequency_cm-1": 999, "symmetry": "Au (∥ b)", "relative_intensity": 12, "raman_active": false, "kinetic_energy": "B 45%, H 40%, O 15%"}, {"frequency_cm-1": 1005, "symmetry": "Bu (⊥ b)", "relative_intensity": 1, "raman_active": false, "kinetic_energy": "H 46%, B 39%"}, {"frequency_cm-1": 1006, "symmetry": "Ag", "relative_intensity": null, "raman_active": true, "kinetic_energy": "H 42%, B 41%, O 16%", "motion": "stretches B–O antisymmetrically"}, {"frequency_cm-1": 1012, "symmetry": "Ag", "relative_intensity": null, "raman_active": true, "kinetic_energy": "H 43%, B 40%, O 16%"}, {"frequency_cm-1": 1045, "symmetry": "Bg", "relative_intensity": null, "raman_active": true, "kinetic_energy": "B 54%, H 24%, O 22%", "motion": "stretches B–O antisymmetrically"}, {"frequency_cm-1": 1073, "symmetry": "Au (∥ b)", "relative_intensity": 12, "raman_active": false, "kinetic_energy": "H 51%, B 27%, O 22%"}, {"frequency_cm-1": 1100, "symmetry": "Bg", "relative_intensity": null, "raman_active": true, "kinetic_energy": "H 73%", "motion": "bends H₄BO₄ groups"}, {"frequency_cm-1": 1118, "symmetry": "Au (∥ b)", "relative_intensity": 2, "raman_active": false, "kinetic_energy": "H 67%, B 23%", "motion": "bends H₄BO₄ groups"}, {"frequency_cm-1": 1130, "symmetry": "Bu (⊥ b)", "relative_intensity": 3, "raman_active": false, "kinetic_energy": "H 76%", "motion": "bends H₄BO₄ groups"}, {"frequency_cm-1": 1151, "symmetry": "Ag", "relative_intensity": null, "raman_active": true, "kinetic_energy": "H 70%, B 18%", "motion": "bends H₄BO₄ groups"}, {"frequency_cm-1": 1198, "symmetry": "Bu (⊥ b)", "relative_intensity": 6, "raman_active": false, "kinetic_energy": "H 73%, B 17%", "motion": "bends H₄BO₄ groups"}, {"frequency_cm-1": 1209, "symmetry": "Au (∥ b)", "relative_intensity": 8, "raman_active": false, "kinetic_energy": "H 79%", "motion": "bends H₄BO₄ groups"}, {"frequency_cm-1": 1224, "symmetry": "Bg", "relative_intensity": null, "raman_active": true, "kinetic_energy": "H 88%", "motion": "bends H₄BO₄ groups"}, {"frequency_cm-1": 1235, "symmetry": "Ag", "relative_intensity": null, "raman_active": true, "kinetic_energy": "H 86%", "motion": "bends H₄BO₄ groups"}, {"frequency_cm-1": 1246, "symmetry": "Bu (⊥ b)", "relative_intensity": 6, "raman_active": false, "kinetic_energy": "H 81%", "motion": "bends H₄BO₄ groups"}, {"frequency_cm-1": 1254, "symmetry": "Bg", "relative_intensity": null, "raman_active": true, "kinetic_energy": "H 80%", "motion": "bends H₄BO₄ groups"}, {"frequency_cm-1": 1258, "symmetry": "Au (∥ b)", "relative_intensity": 9, "raman_active": false, "kinetic_energy": "H 80%", "motion": "bends H₄BO₄ groups"}, {"frequency_cm-1": 1274, "symmetry": "Ag", "relative_intensity": null, "raman_active": true, "kinetic_energy": "H 77%, B 15%", "motion": "bends H₄BO₄ groups"}, {"frequency_cm-1": 1281, "symmetry": "Bu (⊥ b)", "relative_intensity": 2, "raman_active": false, "kinetic_energy": "H 76%, B 17%", "motion": "bends H₄BO₄ groups"}, {"frequency_cm-1": 1285, "symmetry": "Bg", "relative_intensity": null, "raman_active": true, "kinetic_energy": "H 79%", "motion": "bends H₄BO₄ groups"}, {"frequency_cm-1": 1292, "symmetry": "Au (∥ b)", "relative_intensity": 0, "raman_active": false, "kinetic_energy": "H 78%", "motion": "bends H₄BO₄ groups"}, {"frequency_cm-1": 1295, "symmetry": "Ag", "relative_intensity": null, "raman_active": true, "kinetic_energy": "H 79%", "motion": "bends H₄BO₄ groups"}, {"frequency_cm-1": 1686, "symmetry": "Ag", "relative_intensity": null, "raman_active": true, "kinetic_energy": "H 94%", "motion": "bends H₂O groups"}, {"frequency_cm-1": 1687, "symmetry": "Bu (⊥ b)", "relative_intensity": 4, "raman_active": false, "kinetic_energy": "H 94%", "motion": "bends H₂O groups"}, {"frequency_cm-1": 1689, "symmetry": "Au (∥ b)", "relative_intensity": 0, "raman_active": false, "kinetic_energy": "H 93%", "motion": "bends H₂O groups"}, {"frequency_cm-1": 1695, "symmetry": "Bg", "relative_intensity": null, "raman_active": true, "kinetic_energy": "H 94%", "motion": "bends H₂O groups"}, {"frequency_cm-1": 3257, "symmetry": "Ag", "relative_intensity": null, "raman_active": true, "kinetic_energy": "H 94%", "motion": "stretches O–H"}, {"frequency_cm-1": 3258, "symmetry": "Bg", "relative_intensity": null, "raman_active": true, "kinetic_energy": "H 94%", "motion": "stretches O–H"}, {"frequency_cm-1": 3262, "symmetry": "Au (∥ b)", "relative_intensity": 7, "raman_active": false, "kinetic_energy": "H 94%", "motion": "stretches O–H"}, {"frequency_cm-1": 3267, "symmetry": "Bu (⊥ b)", "relative_intensity": 100, "raman_active": false, "kinetic_energy": "H 94%", "motion": "stretches O–H"}, {"frequency_cm-1": 3316, "symmetry": "Bg", "relative_intensity": null, "raman_active": true, "kinetic_energy": "H 93%", "motion": "stretches O–H"}, {"frequency_cm-1": 3322, "symmetry": "Ag", "relative_intensity": null, "raman_active": true, "kinetic_energy": "H 93%", "motion": "stretches O–H"}, {"frequency_cm-1": 3326, "symmetry": "Au (∥ b)", "relative_intensity": 0, "raman_active": false, "kinetic_energy": "H 94%", "motion": "stretches O–H"}, {"frequency_cm-1": 3329, "symmetry": "Bu (⊥ b)", "relative_intensity": 41, "raman_active": false, "kinetic_energy": "H 94%", "motion": "stretches O–H"}, {"frequency_cm-1": 3337, "symmetry": "Ag", "relative_intensity": null, "raman_active": true, "kinetic_energy": "H 94%", "motion": "stretches O–H"}, {"frequency_cm-1": 3353, "symmetry": "Bu (⊥ b)", "relative_intensity": 0, "raman_active": false, "kinetic_energy": "H 94%", "motion": "stretches O–H"}, {"frequency_cm-1": 3379, "symmetry": "Bg", "relative_intensity": null, "raman_active": true, "kinetic_energy": "H 93%", "motion": "stretches O–H antisymmetrically"}, {"frequency_cm-1": 3379, "symmetry": "Au (∥ b)", "relative_intensity": 48, "raman_active": false, "kinetic_energy": "H 93%", "motion": "stretches O–H antisymmetrically"}, {"frequency_cm-1": 3393, "symmetry": "Bg", "relative_intensity": null, "raman_active": true, "kinetic_energy": "H 95%", "motion": "stretches O–H"}, {"frequency_cm-1": 3408, "symmetry": "Bu (⊥ b)", "relative_intensity": 16, "raman_active": false, "kinetic_energy": "H 93%", "motion": "stretches O–H antisymmetrically"}, {"frequency_cm-1": 3408, "symmetry": "Ag", "relative_intensity": null, "raman_active": true, "kinetic_energy": "H 93%", "motion": "stretches O–H antisymmetrically"}, {"frequency_cm-1": 3410, "symmetry": "Au (∥ b)", "relative_intensity": 18, "raman_active": false, "kinetic_energy": "H 95%", "motion": "stretches O–H symmetrically"}, {"frequency_cm-1": 3487, "symmetry": "Au (∥ b)", "relative_intensity": 2, "raman_active": false, "kinetic_energy": "H 94%", "motion": "stretches O–H"}, {"frequency_cm-1": 3488, "symmetry": "Bu (⊥ b)", "relative_intensity": 14, "raman_active": false, "kinetic_energy": "H 94%", "motion": "stretches O–H"}, {"frequency_cm-1": 3488, "symmetry": "Bg", "relative_intensity": null, "raman_active": true, "kinetic_energy": "H 94%", "motion": "stretches O–H"}, {"frequency_cm-1": 3505, "symmetry": "Ag", "relative_intensity": null, "raman_active": true, "kinetic_energy": "H 95%", "motion": "stretches O–H"}, {"frequency_cm-1": 3555, "symmetry": "Ag", "relative_intensity": null, "raman_active": true, "kinetic_energy": "H 94%", "motion": "stretches O–H"}, {"frequency_cm-1": 3556, "symmetry": "Bu (⊥ b)", "relative_intensity": 17, "raman_active": false, "kinetic_energy": "H 94%", "motion": "stretches O–H"}, {"frequency_cm-1": 3576, "symmetry": "Bg", "relative_intensity": null, "raman_active": true, "kinetic_energy": "H 94%", "motion": "stretches O–H"}, {"frequency_cm-1": 3576, "symmetry": "Au (∥ b)", "relative_intensity": 21, "raman_active": false, "kinetic_energy": "H 94%", "motion": "stretches O–H"}]}, "ground_state": {"method": "r²SCAN+rVV10", "program": "dft", "energy_above_hull_meV_per_atom": 3, "magnetic_order": "none"}, "notes_on_the_results": {"notes": ["The Born charges, as means over directions and each element's atoms, are 2.27 for Ca, 0.60 for H, 2.21 for B and −1.39 for O. A line's dipole needn't follow from the mean Born charges, since their principal values run from 0.28 to 1.31 for H and from −2.13 to −0.98 for O.", "The remaining notes are on the crystal's structure and ground state.", "Its volume ends 6% smaller than in the measured structure from which it began. The calculation leaves out thermal and zero-point expansion."]}, "run_times": {"this_property": ["r²SCAN+rVV10 finite-difference Γ-point phonons with their ground state (50 atoms, 24 k-points): 6.6 min on 16 vCPUs (Intel Xeon).", "r²SCAN DFPT permittivity and Born charges with their ground state (50 atoms, 24 k-points, further k-points of its own for the field's response): 29 s on 16 vCPUs (Intel Xeon).", "Together these used 1.9 vCPU-hours."]}}